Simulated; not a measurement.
{"formula": "Ba2GeSbSe5", "space_group": "Cmc2_1", "property": "Mössbauer parameters", "of": {"nucleus": "121Sb"}, "method": {"name": "r²SCAN+rVV10", "program": "dft", "known_error": "In our tests its isomer shifts missed 16 measured ones by 0.5 mm/s on average, and its quadrupole couplings missed 83 measured ones of various elements, three of them Sb's, by 10% in the median."}, "notes": ["The parameters are for atoms at rest. Velocities are for the γ ray of 37.13 keV. The coupling is eQVzz, for the ground level's tabulated quadrupole moment Q of −543 mb (Stone, IAEA, INDC(NDS)-0833, 2021).", "The isomer shift is against InSb, from the density at the nucleus by a straight line that is fitted to the measured shifts of 16 sites. In our tests that line put InSb itself at +0.47 mm/s, and not at zero. How well it ranks similar crystals hasn't been tested.", "Spin–orbit coupling is left out, which can move the gradients at and beside Sb. In our tests it moved some heavy elements' by next to nothing, and Bi's in Bi₂Se₃ by over half."], "caution": "Some of these results are doubtful; see the notes after them.", "values": {"sites": {"Sb": {"isomer_shift_mm_per_s": -7.23, "quadrupole_coupling_mm_per_s": 7.02, "Vzz_1e21_V_per_m2": -16.0, "asymmetry": 0.31, "Vzz_axis": "towards a neighbouring Se"}}}, "structure": {"cell": {"a": 4.519, "b": 18.369, "c": 12.789}, "sites": [["Ba", "4a", 0, 0.1155, 0], ["Ba", "4a", 0, 0.126, 0.3663], ["Ge", "4a", 0, 0.4493, 0.2573], ["Sb", "4a", 0, 0.2066, 0.6594], ["Se", "4a", 0, 0.0282, 0.6827], ["Se", "4a", 0, 0.292, 0.0196], ["Se", "4a", 0, 0.3194, 0.3152], ["Se", "4a", 0, 0.3474, 0.6823], ["Se", "4a", 0, 0.4956, 0.9276]], "relaxed_in": "r²SCAN+rVV10", "starting_structure": "a calculated one from the Alexandria database"}, "ground_state": {"method": "r²SCAN+rVV10", "program": "dft", "energy_above_hull_meV_per_atom": 36, "magnetic_order": "none"}, "notes_on_the_results": {"notes": ["At Sb, a coarser mesh of k-points changes the quadrupole coupling by 0.81 mm/s.", "By Löwdin's projections, Sb's valence shell holds 1.91 s and 2.41 p electrons, of which the p orbital along the axis of Vzz holds 0.84 electrons, and the two across it 0.78 each on average. These counts move charge from anions to cations, so they compare only between sites with like neighbours, and to about 0.03 electron. In our tests an imbalance of under 0.2 electron followed the gradient poorly. In a few test crystals an s electron was worth about −19 mm/s of shift, and a p electron +1."]}, "run_times": {"this_property": ["r²SCAN+rVV10 single point with electric field gradients, 2 runs (18 atoms): 35 s (432 k-points) and 62 s (180 k-points) on 16 vCPUs.", "r²SCAN+rVV10 single point (18 atoms, 180 k-points): 44 s on 16 vCPUs (AMD EPYC).", "Together these used 38 vCPU-minutes."]}}